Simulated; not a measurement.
{"material": "amorphous SiO₂/largely crystalline HfO₂ with an oxide layer of 75% Ti and 25% Ga", "family": "dipole layers between amorphous silica and largely crystalline hafnia", "design": {"dopant": "Ga", "codopant": "Ti", "share": 75}, "added_cations_1e14_per_cm2": {"Ga": 1.81, "Ti": 5.44}, "method": "Learned potentials made this structure. NEP89 quenched the two films, and PET-MAD relaxed them, and then, with every mass set to 25 u, melted the middle of the stack at 5000 K, held it at 3200 K for 4.5 ps, cooled it to 1400 K in 9 ps and then to 100 K, and relaxed it. r²SCAN at 500 eV (PAW, Γ point, dipole correction) then relaxed it for up to 12 steps, towards 0.12 eV/Å. Atoms tagged 0 stayed where the potentials put them, and those tagged 2 moved as one body. The undoped stacks' and crystalline oxides' values were calculated beforehand in the DFT code, with the same PAW files. A threshold shift is the vacuum step of a blank, which is the same stack with a layer of HfO₂, less this stack's.", "check_against_measurements": "This method missed its check: for six elements, differences between mean shifts were 0.32 V off, where 0.25 was allowed and predicting no change gives 0.44. That supports a large change's direction, and not its size. The other quantities are unchecked. No measured shift was compared for Ga. Measured with Ti alone, in other stacks: about +0.25 V for 1 nm of its oxide (Maeng et al., Applied Physics Letters 96, 082905, 2010).", "limits": "There is no silicon channel, gate metal or fixed charge, and the layer was put at the interface by hand. The potentials have no explicit long-range electrostatics. PET-MAD's energies favour large dipoles more than r²SCAN's do, so it probably exaggerates differences between layers. The slab's free faces can set its gap. The melt's height is fixed by an assumed volume for each oxide, which the added thickness mostly repeats.", "note": "This is one small glass. Its step scatters from glass to glass by 0.6 to 1.2 V, depending on the layer, so only the mean of many is a prediction. A state's shares are as the DFT code divides it among the atoms, and another division would give other shares.", "zero_of_the_shifts": "The blank only adds HfO₂ to HfO₂, which should shift nothing, yet its vacuum step lies 0.26 ± 0.05 V from that of the stack with no layer, for an unknown cause. So the zero of these shifts is unsure by about that much, and those from the blank were mostly more negative than the measured ones.", "threshold_shift_of_all_cells_V": {"mean": 0.003, "standard_error": 0.065, "cells": 126, "mean_from_the_stack_with_no_layer": 0.259}, "r2SCAN": {"vacuum_step_hafnia_less_silica_eV": -2.214, "slab_gap_eV": 3.618, "highest_filled_state_shares": {"O": 0.94, "Si": 0.02, "Hf": 0.01, "Ga": 0.0, "Ti": 0.03}, "lowest_empty_state_shares": {"O": 0.2, "Si": 0.01, "Hf": 0.02, "Ga": 0.0, "Ti": 0.77}, "threshold_shift_V": 0.36, "largest_force_left_eV_per_angstrom": 0.111, "dopants": {"Ga": {"effective_coordination_number": 3.37, "oxygen_bond_angstrom": 1.801, "share_of_its_oxygens_on_Si": 0.57, "share_of_its_oxygens_on_Hf": 0.29}, "Ti": {"effective_coordination_number": 4.0, "oxygen_bond_angstrom": 1.846, "share_of_its_oxygens_on_Si": 0.48, "share_of_its_oxygens_on_Hf": 0.38}}, "Si_O_Si_bridges": 41, "oxygens_on_one_Si": 14, "O_O_bonds": 0}, "structure_from_the_learned_potentials": {"cell_angstrom": [10.5, 10.5, 29.0], "elements": "O O O O O O O O O O Si O O Si O Si O Si Si Si O O Si O Si Si O O O O O O O O O Si Si Si Si O O O O Si Si Si Si O O O O O O Si O Si Si Si O Si Si O O O Si O O O O O O O Hf O O Hf O O O Hf Hf O Hf O Hf Hf Hf Hf O Hf O O Hf O O O Hf Hf Hf O O O O O O O O O O O O Hf Hf O Hf Hf O O O Hf O O Hf O O O O O Hf O O O O O O Hf O O Hf O O O O Hf O O O Ga Ti Ga O O O Ti Ti O O Ti O O Ti O O Ti O O O", "tags": "00000010100110011001011100111000000101111111001101010010101110101011111111121122221111221121212211222221111222121122121111112121212212212211222211111111111111111111111", "positions_angstrom": [[5.554, 1.892, 6.386], [6.562, 4.452, 5.878], [10.26, 9.547, 7.823], [0.335, 1.472, 8.942], [4.855, 10.169, 7.75], [3.696, 0.195, 5.41], [0.104, 4.658, 14.7], [0.95, 10.071, 5.496], [1.179, 9.258, 12.675], [6.982, 8.707, 7.851], [5.445, 3.518, 6.68], [9.668, 2.124, 14.871], [4.401, 0.776, 11.579], [2.313, 3.588, 6.314], [0.058, 5.784, 8.089], [3.435, 7.405, 9.776], [3.622, 5.961, 10.508], [0.138, 5.9, 6.474], [1.889, 1.726, 8.546], [4.932, 9.649, 14.45], [4.656, 7.613, 8.655], [1.919, 7.316, 9.18], [1.23, 8.573, 14.137], [7.897, 3.753, 10.029], [2.177, 0.62, 5.87], [10.296, 10.442, 9.152], [8.984, 3.531, 12.697], [1.874, 1.249, 11.962], [7.558, 1.575, 11.574], [8.821, 9.131, 5.793], [3.919, 3.954, 6.222], [5.776, 3.847, 8.27], [0.394, 7.495, 6.124], [2.238, 0.575, 7.478], [6.264, 9.827, 5.61], [4.707, 9.676, 11.372], [7.304, 8.705, 6.238], [3.19, 1.782, 11.197], [0.64, 6.316, 9.507], [10.428, 7.52, 14.117], [8.796, 0.103, 9.735], [6.265, 5.712, 10.225], [3.527, 8.678, 10.81], [2.61, 4.856, 11.131], [7.601, 5.665, 6.32], [6.919, 4.729, 9.074], [8.516, 0.269, 11.34], [5.086, 9.204, 12.874], [7.612, 5.646, 7.942], [1.249, 4.98, 10.246], [9.173, 5.46, 5.873], [9.903, 0.674, 12.097], [2.057, 3.175, 7.861], [10.387, 9.056, 6.28], [0.796, 9.866, 10.282], [5.102, 0.3, 6.266], [6.324, 5.646, 11.891], [5.566, 8.991, 8.616], [2.148, 5.224, 12.635], [0.845, 0.018, 11.78], [7.767, 3.205, 11.607], [7.103, 7.134, 5.783], [5.077, 6.241, 12.77], [1.957, 2.213, 5.447], [9.306, 3.595, 14.304], [1.336, 4.87, 5.964], [5.809, 9.505, 10.158], [7.691, 6.427, 12.296], [3.334, 3.398, 11.273], [10.003, 7.057, 10.388], [3.006, 1.505, 9.635], [8.136, 9.282, 11.866], [4.858, 2.676, 18.088], [1.449, 1.838, 16.309], [8.364, 6.719, 19.882], [1.414, 7.007, 22.058], [6.6, 6.564, 17.898], [10.049, 1.205, 17.884], [8.414, 5.642, 23.534], [10.164, 4.342, 23.163], [4.916, 1.758, 22.061], [4.916, 5.639, 23.53], [10.185, 5.2, 19.494], [8.376, 1.463, 19.915], [1.43, 2.613, 18.234], [8.478, 7.837, 18.15], [6.662, 9.591, 23.16], [6.667, 4.346, 23.161], [1.45, 9.395, 19.695], [6.661, 0.031, 19.486], [6.663, 8.119, 21.768], [1.414, 4.147, 19.726], [1.413, 1.757, 22.062], [1.402, 6.673, 19.86], [1.413, 8.447, 23.583], [8.412, 0.389, 23.537], [4.866, 7.908, 18.177], [10.18, 10.406, 19.47], [10.162, 9.593, 23.161], [3.165, 2.868, 21.776], [10.164, 2.869, 21.775], [8.411, 8.448, 23.58], [4.918, 3.199, 23.587], [2.674, 7.816, 14.105], [3.172, 5.42, 15.134], [4.975, 6.734, 19.904], [5.684, 5.792, 15.381], [4.911, 0.389, 23.533], [10.164, 8.118, 21.771], [3.164, 8.12, 21.771], [3.27, 1.283, 17.971], [8.414, 7.007, 22.056], [3.167, 5.235, 19.45], [3.279, 6.578, 17.982], [4.913, 7.007, 22.056], [3.165, 4.342, 23.163], [1.385, 1.412, 19.872], [1.415, 5.638, 23.531], [2.678, 2.799, 14.188], [6.652, 5.294, 19.497], [10.157, 3.71, 17.954], [3.111, 3.786, 17.948], [1.499, 7.848, 18.165], [6.816, 3.964, 17.704], [8.415, 3.2, 23.587], [8.361, 9.403, 19.619], [10.161, 5.59, 21.575], [4.966, 9.372, 19.638], [8.414, 1.756, 22.063], [5.026, 1.454, 19.853], [1.413, 3.196, 23.59], [3.156, 0.341, 21.576], [4.97, 4.172, 19.583], [3.164, 5.592, 21.576], [10.16, 0.34, 21.578], [3.182, 10.468, 19.457], [4.914, 8.447, 23.584], [6.661, 0.341, 21.576], [8.442, 2.688, 18.308], [3.175, 9.055, 17.893], [1.411, 0.388, 23.535], [6.666, 5.591, 21.573], [6.667, 2.869, 21.774], [3.162, 9.594, 23.161], [0.867, 9.825, 15.161], [10.21, 8.925, 17.996], [8.157, 4.298, 15.209], [8.732, 7.628, 11.51], [3.198, 1.643, 15.529], [7.055, 10.461, 16.393], [8.806, 10.305, 16.083], [4.692, 2.415, 16.11], [10.027, 6.391, 17.931], [4.21, 6.757, 14.352], [2.027, 4.447, 14.234], [3.615, 0.072, 14.724], [6.204, 0.036, 14.864], [10.337, 0.691, 15.855], [8.403, 6.938, 16.123], [6.496, 4.035, 12.205], [7.093, 5.447, 16.223], [4.913, 8.259, 15.344], [6.652, 9.137, 17.701], [10.185, 6.473, 15.591], [1.146, 7.177, 16.263], [8.38, 4.136, 19.739], [6.799, 1.293, 17.788]]}, "structure_after_r2SCAN": {"cell_angstrom": [10.5, 10.5, 29.0], "elements": "O O O O O O O O O O Si O O Si O Si O Si Si Si O O Si O Si Si O O O O O O O O O Si Si Si Si O O O O Si Si Si Si O O O O O O Si O Si Si Si O Si Si O O O Si O O O O O O O Hf O O Hf O O O Hf Hf O Hf O Hf Hf Hf Hf O Hf O O Hf O O O Hf Hf Hf O O O O O O O O O O O O Hf Hf O Hf Hf O O O Hf O O Hf O O O O O Hf O O O O O O Hf O O Hf O O O O Hf O O O Ga Ti Ga O O O Ti Ti O O Ti O O Ti O O Ti O O O", "tags": "00000010100110011001011100111000000101111111001101010010101110101011111111121122221111221121212211222221111222121122121111112121212212212211222211111111111111111111111", "positions_angstrom": [[5.554, 1.892, 6.386], [6.562, 4.452, 5.878], [10.26, 9.547, 7.823], [0.335, 1.472, 8.942], [4.855, 10.169, 7.75], [3.696, 0.195, 5.41], [0.276, 4.558, 14.397], [0.95, 10.071, 5.496], [1.576, 9.378, 12.608], [6.982, 8.707, 7.851], [5.445, 3.518, 6.68], [9.966, 2.057, 14.607], [4.337, 0.679, 11.632], [2.313, 3.588, 6.314], [0.058, 5.784, 8.089], [3.442, 7.383, 9.744], [3.69, 5.946, 10.463], [0.138, 5.9, 6.474], [1.889, 1.726, 8.546], [5.101, 9.404, 14.352], [4.656, 7.613, 8.655], [1.933, 7.275, 9.156], [1.491, 8.492, 13.952], [7.896, 3.662, 9.933], [2.177, 0.62, 5.87], [10.296, 10.442, 9.152], [9.189, 3.427, 12.417], [1.804, 1.393, 11.854], [7.622, 1.467, 11.584], [8.821, 9.131, 5.793], [3.919, 3.954, 6.222], [5.776, 3.847, 8.27], [0.394, 7.495, 6.124], [2.238, 0.575, 7.478], [6.264, 9.827, 5.61], [4.701, 9.606, 11.345], [7.304, 8.705, 6.238], [3.225, 1.766, 11.159], [0.676, 6.269, 9.503], [10.617, 7.519, 13.711], [8.821, 0.033, 9.785], [6.369, 5.696, 10.273], [3.517, 8.642, 10.776], [2.714, 4.8, 11.035], [7.601, 5.665, 6.32], [6.919, 4.729, 9.074], [8.555, 0.133, 11.391], [5.167, 9.004, 12.777], [7.612, 5.646, 7.942], [1.318, 4.93, 10.216], [9.173, 5.46, 5.873], [9.95, 0.474, 12.173], [2.057, 3.175, 7.861], [10.387, 9.056, 6.28], [0.832, 9.86, 10.253], [5.102, 0.3, 6.266], [6.481, 5.532, 11.912], [5.566, 8.991, 8.616], [2.311, 5.081, 12.585], [0.936, 0.031, 11.731], [7.852, 3.088, 11.487], [7.103, 7.134, 5.783], [5.179, 6.071, 12.736], [1.957, 2.213, 5.447], [9.518, 3.479, 14.009], [1.336, 4.87, 5.964], [5.816, 9.51, 10.149], [7.825, 6.296, 12.408], [3.481, 3.37, 11.112], [10.075, 6.98, 10.448], [3.026, 1.436, 9.608], [8.155, 9.15, 11.901], [5.187, 2.438, 17.794], [1.794, 1.931, 15.898], [8.702, 6.448, 19.556], [1.748, 6.71, 21.709], [6.94, 6.366, 17.589], [10.469, 0.998, 17.53], [8.747, 5.344, 23.185], [10.498, 4.045, 22.814], [5.25, 1.461, 21.712], [5.25, 5.342, 23.181], [10.507, 4.966, 19.143], [8.747, 1.197, 19.553], [1.774, 2.419, 17.917], [8.792, 7.6, 17.851], [6.996, 9.294, 22.811], [7.0, 4.048, 22.812], [1.756, 9.138, 19.349], [6.987, -0.24, 19.138], [6.996, 7.821, 21.419], [1.752, 3.919, 19.378], [1.747, 1.459, 21.713], [1.725, 6.428, 19.51], [1.746, 8.15, 23.234], [8.746, 0.092, 23.188], [5.145, 7.704, 17.681], [10.5, 10.173, 19.123], [10.496, 9.296, 22.812], [3.499, 2.571, 21.428], [10.498, 2.571, 21.426], [8.745, 8.151, 23.231], [5.251, 2.901, 23.238], [2.89, 7.654, 13.919], [3.271, 5.16, 15.037], [5.264, 6.468, 19.52], [5.822, 5.573, 15.262], [5.244, 0.092, 23.184], [10.498, 7.821, 21.422], [3.498, 7.822, 21.422], [3.555, 1.075, 17.616], [8.747, 6.709, 21.707], [3.515, 5.034, 19.09], [3.556, 6.374, 17.592], [5.247, 6.71, 21.707], [3.499, 4.045, 22.814], [1.722, 1.156, 19.537], [1.748, 5.34, 23.182], [3.203, 2.632, 13.801], [6.957, 5.066, 19.163], [10.472, 3.493, 17.634], [3.47, 3.58, 17.632], [1.774, 7.631, 17.819], [7.142, 3.763, 17.392], [8.748, 2.902, 23.238], [8.682, 9.142, 19.323], [10.495, 5.292, 21.226], [5.287, 9.116, 19.191], [8.748, 1.459, 21.714], [5.334, 1.169, 19.517], [1.747, 2.899, 23.241], [3.49, 0.043, 21.227], [5.306, 3.913, 19.275], [3.498, 5.294, 21.228], [10.493, 0.043, 21.228], [3.491, 10.222, 19.091], [5.247, 8.15, 23.235], [6.995, 0.044, 21.228], [8.766, 2.486, 17.987], [3.437, 8.85, 17.531], [1.745, 0.091, 23.186], [6.999, 5.294, 21.224], [7.0, 2.572, 21.424], [3.496, 9.297, 22.812], [1.172, 9.67, 15.074], [10.486, 8.725, 17.66], [8.31, 4.109, 14.878], [8.884, 7.528, 11.662], [3.556, 1.533, 15.239], [7.382, 10.286, 16.078], [9.11, 10.249, 15.687], [5.087, 2.228, 15.823], [10.354, 6.189, 17.601], [4.314, 6.507, 14.278], [2.24, 4.121, 14.075], [3.816, -0.156, 14.662], [6.414, -0.229, 14.633], [10.648, 0.605, 15.566], [8.671, 6.743, 15.792], [6.637, 3.92, 12.186], [7.327, 5.242, 15.944], [5.083, 8.041, 15.329], [7.042, 8.925, 17.351], [10.401, 6.383, 15.156], [1.333, 7.103, 15.864], [8.694, 3.881, 19.42], [7.125, 1.085, 17.486]]}, "run_times": ["melt and quench of 2 cells with the learned potential PET-MAD, 64 runs (167 atoms): 2,525 to 5,817 s each on 4 vCPUs (AMD EPYC, Intel Xeon).", "r²SCAN relaxation, 128 runs (167 atoms): 104 to 1,191 s each on 16 vCPUs (AMD EPYC, Intel Xeon).", "HSE06 single point, 4 runs (167 atoms): 773 to 1,158 s each on 16 vCPUs (Intel Xeon)."]}